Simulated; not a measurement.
{"series": "Ions by the loss of Cl from ZrEtClₙ, in the gas", "what_changes": "the number of Cl ligands, n", "about": "These values are gathered from the members' own records, and the series may have further members that aren't given here. A pair of members is compared in the methods that have both. The methods disagree on it if two put it in opposite orders, each by more than any stated margin, and it's otherwise too close to tell if one is within that margin. Signs are counted likewise. A percentage is null where the mean size is within the margin. Agreement between methods doesn't show that they're right.", "quantities": [{"quantity": "the threshold at 0 K of dissociative attachment, with the electron on what is lost, in eV", "methods_and_checks": ["A threshold is the least energy that an electron has to bring for the parts at rest, with no barrier or resonance calculated, and a negative one means that the step gives out energy. Single points in PySCF, in a triple-zeta basis with diffuse functions (quadruple zeta for CCSD(T)), on ωB97X-D3(BJ) structures, with a shared spin–orbit shift and, unless the value is vertical, zero-point energy. A member may never have been made. Each ion has the lowest form that any start reached. Other isomers weren't searched for, and may lie lower. Thresholds of attachment aren't checked against measurements."], "members": [{"member": "e⁻ + ZrEtCl → ZrEt + Cl⁻", "note": "ZrEtCl has 1 further Zr–C contact at a bonding distance (2.60 Å) and 1 further Zr–H contact at a bonding distance (2.17 Å). The methods disagree on the spin of ZrEt: the quartet is lower in PBE0-D3(BJ) and r²SCAN-D4, by up to 0.14 eV. The relaxed ZrEt is taken as the doublet in every method. The singlet of ZrEtCl lies too close to its triplet to be sure of its spin.", "ωB97M-V": 1.68, "PBE0-D3(BJ)": 1.91, "r²SCAN-D4": 1.91, "B2GP-PLYP-D3(BJ)": 1.82, "CCSD(T)": 1.65}, {"member": "e⁻ + ZrEtCl2 → ZrEtCl + Cl⁻", "note": "ZrEtCl2 has 1 further Zr–C contact at a bonding distance (2.58 Å) and 1 further Zr–H contact at a bonding distance (2.15 Å). ZrEtCl has 1 further Zr–C contact at a bonding distance (2.60 Å) and 1 further Zr–H contact at a bonding distance (2.17 Å). The singlet of ZrEtCl lies too close to its triplet to be sure of its spin.", "ωB97M-V": 1.81, "PBE0-D3(BJ)": 1.79, "r²SCAN-D4": 1.79, "B2GP-PLYP-D3(BJ)": 1.91, "CCSD(T)": 1.88}, {"member": "e⁻ + ZrEtCl3 → ZrEtCl2 + Cl⁻", "note": "ZrEtCl2 has 1 further Zr–C contact at a bonding distance (2.58 Å) and 1 further Zr–H contact at a bonding distance (2.15 Å).", "ωB97M-V": 1.48, "PBE0-D3(BJ)": 1.5, "r²SCAN-D4": 1.51, "B2GP-PLYP-D3(BJ)": 1.64, "CCSD(T)": 1.57}], "agreement": {"margin": 0.05, "all methods": {"on_each_member's_sign": {"agree": 3, "disagree": 0}, "on_each_pair's_order": {"agree": 2, "disagree": 1}}, "PBE0-D3(BJ) against ωB97M-V": {"on_each_member's_sign": {"agree": 3, "disagree": 0}, "on_each_pair's_order": {"agree": 2, "disagree": 1}, "mean_difference": 0.0767, "mean_absolute_difference_as_percent_of_the_mean_size": 5.4, "mean_absolute_difference_in_changes_between_members_as_percent_of_their_mean_size": 75.8}, "r²SCAN-D4 against ωB97M-V": {"on_each_member's_sign": {"agree": 3, "disagree": 0}, "on_each_pair's_order": {"agree": 2, "disagree": 1}, "mean_difference": 0.08, "mean_absolute_difference_as_percent_of_the_mean_size": 5.6, "mean_absolute_difference_in_changes_between_members_as_percent_of_their_mean_size": 75.8}, "B2GP-PLYP-D3(BJ) against ωB97M-V": {"on_each_member's_sign": {"agree": 3, "disagree": 0}, "on_each_pair's_order": {"agree": 3, "disagree": 0}, "mean_difference": 0.133, "mean_absolute_difference_as_percent_of_the_mean_size": 8.0, "mean_absolute_difference_in_changes_between_members_as_percent_of_their_mean_size": 18.2}, "CCSD(T) against ωB97M-V": {"on_each_member's_sign": {"agree": 3, "disagree": 0}, "on_each_pair's_order": {"agree": 3, "disagree": 0}, "mean_difference": 0.0433, "mean_absolute_difference_as_percent_of_the_mean_size": 3.8, "mean_absolute_difference_in_changes_between_members_as_percent_of_their_mean_size": 36.4}}}, {"quantity": "the threshold at 0 K of dissociative ionisation, in eV", "methods_and_checks": ["A threshold is the least energy that an electron has to bring for the parts at rest, with no barrier or resonance calculated, and a negative one means that the step gives out energy. Single points in PySCF, in a triple-zeta basis with diffuse functions (quadruple zeta for CCSD(T)), on ωB97X-D3(BJ) structures, with a shared spin–orbit shift and, unless the value is vertical, zero-point energy. A member may never have been made. Each ion has the lowest form that any start reached. Other isomers weren't searched for, and may lie lower. The check that follows covers only the members that are marked as within it. On 16 measured thresholds of dissociative ionisation (of halomethanes, three hydrides and three carbonyls), ωB97M-V is off by a mean of 0.25 eV (2.1%), which passes the limit of 3% that was set beforehand, as do its trends."], "members": [{"member": "e⁻ + ZrEtCl → ZrEt⁺ (rearranged) + Cl + 2 e⁻", "note": "ZrEtCl has 1 further Zr–C contact at a bonding distance (2.60 Å) and 1 further Zr–H contact at a bonding distance (2.17 Å). ZrEt⁺ has 1 new Zr–C contact at a bonding distance (2.53 Å) and 1 new Zr–H contact at a bonding distance (2.14 Å). So this value isn't comparable with an intact ion's. The singlet of ZrEtCl lies too close to its triplet to be sure of its spin.", "ωB97M-V": 11.05, "PBE0-D3(BJ)": 11.09, "r²SCAN-D4": 11.18, "B2GP-PLYP-D3(BJ)": 11.1, "CCSD(T)": 11.14}, {"member": "e⁻ + ZrEtCl2 → ZrEtCl⁺ + Cl + 2 e⁻", "note": "ZrEtCl2 has 1 further Zr–C contact at a bonding distance (2.58 Å) and 1 further Zr–H contact at a bonding distance (2.15 Å).", "ωB97M-V": 11.67, "PBE0-D3(BJ)": 11.66, "r²SCAN-D4": 11.73, "B2GP-PLYP-D3(BJ)": 11.71, "CCSD(T)": 11.74}, {"member": "e⁻ + ZrEtCl3 → ZrEtCl2⁺ + Cl + 2 e⁻", "ωB97M-V": 11.85, "PBE0-D3(BJ)": 11.78, "r²SCAN-D4": 11.84, "B2GP-PLYP-D3(BJ)": 11.88, "CCSD(T)": 11.89}], "agreement": {"margin": 0.05, "all methods": {"on_each_member's_sign": {"agree": 3, "disagree": 0}, "on_each_pair's_order": {"agree": 3, "disagree": 0}}, "PBE0-D3(BJ) against ωB97M-V": {"on_each_member's_sign": {"agree": 3, "disagree": 0}, "on_each_pair's_order": {"agree": 3, "disagree": 0}, "mean_difference": -0.0133, "mean_absolute_difference_as_percent_of_the_mean_size": 0.3, "mean_absolute_difference_in_changes_between_members_as_percent_of_their_mean_size": 13.7}, "r²SCAN-D4 against ωB97M-V": {"on_each_member's_sign": {"agree": 3, "disagree": 0}, "on_each_pair's_order": {"agree": 3, "disagree": 0}, "mean_difference": 0.06, "mean_absolute_difference_as_percent_of_the_mean_size": 0.6, "mean_absolute_difference_in_changes_between_members_as_percent_of_their_mean_size": 17.5}, "B2GP-PLYP-D3(BJ) against ωB97M-V": {"on_each_member's_sign": {"agree": 3, "disagree": 0}, "on_each_pair's_order": {"agree": 3, "disagree": 0}, "mean_difference": 0.04, "mean_absolute_difference_as_percent_of_the_mean_size": 0.3, "mean_absolute_difference_in_changes_between_members_as_percent_of_their_mean_size": 2.5}, "CCSD(T) against ωB97M-V": {"on_each_member's_sign": {"agree": 3, "disagree": 0}, "on_each_pair's_order": {"agree": 3, "disagree": 0}, "mean_difference": 0.0667, "mean_absolute_difference_as_percent_of_the_mean_size": 0.6, "mean_absolute_difference_in_changes_between_members_as_percent_of_their_mean_size": 6.2}}}, {"quantity": "the threshold at 0 K of dissociative attachment, with the electron on what remains, in eV", "methods_and_checks": ["A threshold is the least energy that an electron has to bring for the parts at rest, with no barrier or resonance calculated, and a negative one means that the step gives out energy. Single points in PySCF, in a triple-zeta basis with diffuse functions (quadruple zeta for CCSD(T)), on ωB97X-D3(BJ) structures, with a shared spin–orbit shift and, unless the value is vertical, zero-point energy. A member may never have been made. Each ion has the lowest form that any start reached. Other isomers weren't searched for, and may lie lower. Thresholds of attachment aren't checked against measurements."], "members": [{"member": "e⁻ + ZrEtCl → ZrEt⁻ + Cl", "note": "ZrEtCl has 1 further Zr–C contact at a bonding distance (2.60 Å) and 1 further Zr–H contact at a bonding distance (2.17 Å). The singlet of ZrEtCl lies too close to its triplet to be sure of its spin. In the reference determinant of B2GP-PLYP-D3(BJ), ZrEt⁻ is a mixture of spins (⟨S²⟩ is 2.21, against 2.00 for a pure triplet), which makes B2GP-PLYP-D3(BJ) less sure.", "ωB97M-V": 4.66, "PBE0-D3(BJ)": 4.74, "r²SCAN-D4": 4.79, "B2GP-PLYP-D3(BJ)": 4.77, "CCSD(T)": 4.53}, {"member": "e⁻ + ZrEtCl2 → ZrEtCl⁻ + Cl", "note": "ZrEtCl2 has 1 further Zr–C contact at a bonding distance (2.58 Å) and 1 further Zr–H contact at a bonding distance (2.15 Å). In the reference determinant of B2GP-PLYP-D3(BJ), ZrEtCl⁻ is a mixture of spins (⟨S²⟩ is 1.13, against 0.75 for a pure doublet), which makes B2GP-PLYP-D3(BJ) less sure.", "ωB97M-V": 4.52, "PBE0-D3(BJ)": 4.63, "r²SCAN-D4": 4.66, "B2GP-PLYP-D3(BJ)": 4.65, "CCSD(T)": 4.41}, {"member": "e⁻ + ZrEtCl3 → ZrEtCl2⁻ (rearranged) + Cl", "note": "ZrEtCl2⁻ has 1 stretched or broken Zr–H bond (3.39 Å). So this value isn't comparable with an intact ion's. The triplet of ZrEtCl2⁻ lies too close to its singlet to be sure of its spin.", "ωB97M-V": 4.06, "PBE0-D3(BJ)": 4.14, "r²SCAN-D4": 4.19, "B2GP-PLYP-D3(BJ)": 4.16, "CCSD(T)": 3.99}], "agreement": {"margin": 0.05, "all methods": {"on_each_member's_sign": {"agree": 3, "disagree": 0}, "on_each_pair's_order": {"agree": 3, "disagree": 0}}, "PBE0-D3(BJ) against ωB97M-V": {"on_each_member's_sign": {"agree": 3, "disagree": 0}, "on_each_pair's_order": {"agree": 3, "disagree": 0}, "mean_difference": 0.09, "mean_absolute_difference_as_percent_of_the_mean_size": 2.0, "mean_absolute_difference_in_changes_between_members_as_percent_of_their_mean_size": 5.0}, "r²SCAN-D4 against ωB97M-V": {"on_each_member's_sign": {"agree": 3, "disagree": 0}, "on_each_pair's_order": {"agree": 3, "disagree": 0}, "mean_difference": 0.133, "mean_absolute_difference_as_percent_of_the_mean_size": 3.0, "mean_absolute_difference_in_changes_between_members_as_percent_of_their_mean_size": 1.7}, "B2GP-PLYP-D3(BJ) against ωB97M-V": {"on_each_member's_sign": {"agree": 3, "disagree": 0}, "on_each_pair's_order": {"agree": 3, "disagree": 0}, "mean_difference": 0.113, "mean_absolute_difference_as_percent_of_the_mean_size": 2.6, "mean_absolute_difference_in_changes_between_members_as_percent_of_their_mean_size": 5.0}, "CCSD(T) against ωB97M-V": {"on_each_member's_sign": {"agree": 3, "disagree": 0}, "on_each_pair's_order": {"agree": 3, "disagree": 0}, "mean_difference": -0.103, "mean_absolute_difference_as_percent_of_the_mean_size": 2.3, "mean_absolute_difference_in_changes_between_members_as_percent_of_their_mean_size": 10.0}}}]}